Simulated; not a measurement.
{"formula": "Cs2CaSnCl6", "space_group": "Fm-3m", "property": "electric field gradients and quadrupole couplings", "method": {"name": "r²SCAN+rVV10", "program": "dft", "known_error": "In our tests on 74 crystals, 83 quadrupole couplings of various elements lay typically 10% from the measured ones, and within 25% four times in five, though small ones can be far off."}, "notes": ["The gradients are for atoms at rest. Vzz is the tensor's principal value of largest size. A coupling is the size of eQVzz/h, for the isotope's tabulated quadrupole moment Q (Stone, IAEA, INDC(NDS)-0833, 2021).", "Spin–orbit coupling is left out, which can move the gradients at and beside Sn. In our tests it moved some heavy elements' by next to nothing, and Bi's in Bi₂Se₃ by over half.", "The remaining notes are on the crystal's structure and ground state.", "The gap of a halide in r²SCAN+rVV10 is typically 25 to 35% too narrow, by our tests.", "With spin–orbit coupling a gap in r²SCAN+rVV10 is usually too narrow, so it needn't be nearer the real one than the gap without."], "values": {"sites": {"Cs": {"Vzz_1e21_V_per_m2": 0.0}, "Ca": {"Vzz_1e21_V_per_m2": 0.0}, "Sn": {"Vzz_1e21_V_per_m2": 0.0}, "Cl": {"Vzz_1e21_V_per_m2": 5.76, "asymmetry": 0.0, "Vzz_axis": "along ⟨100⟩ (along its bonds to Ca and Sn)", "isotope": "35Cl", "quadrupole_coupling_size_MHz": 11.4, "highest_NQR_line_MHz": 5.69}}}, "structure": {"cell": {"a": 10.92}, "sites": [["Cs", "8c", 0.25, 0.25, 0.25], ["Ca", "4a", 0, 0, 0], ["Sn", "4b", 0.5, 0.5, 0.5], ["Cl", "24e", 0.2455, 0, 0]], "relaxed_in": "r²SCAN+rVV10", "starting_structure": "a calculated one from the Materials Project"}, "ground_state": {"method": "r²SCAN+rVV10", "program": "dft", "energy_above_hull_meV_per_atom": 30, "magnetic_order": "none"}, "notes_on_the_results": {"notes": ["Among the atoms of Cl, Vzz lies along 3 different directions.", "By Löwdin's projections, Cl's p orbital along the axis of Vzz holds 1.75 electrons, and the two across it 1.88 each on average. These counts move charge from anions to cations, so they compare only between sites with like neighbours, and to about 0.03 electron. In our tests an imbalance of under 0.2 electron followed the gradient poorly."]}, "run_times": {"this_property": ["r²SCAN+rVV10 single point with electric field gradients (10 atoms, 5×5×5 k-mesh): 20 s on 4 vCPUs (Intel Xeon).", "r²SCAN+rVV10 single point (10 atoms, 5×5×5 k-mesh): 17 s on 4 vCPUs (Intel Xeon).", "Together these used 2.5 vCPU-minutes."]}}